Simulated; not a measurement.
{"material": "P31c Si₃N₄(10-10) on Fm-3m Ir(100), which rearranged", "what": "A dielectric film's permittivity, and the inverse capacitance of its ideal interface, calculated in r²SCAN+rVV10", "check_against_measurements": "The interface capacitance from this method failed its check against measurements, so it is only an ideal, abrupt interface's and shouldn't be taken for a real device's. On six measured capacitors it did worse than guessing, being about 60 m²/F too low for two of amorphous Al₂O₃, for which sapphire stood in, and from 7 too low to 9 too high for the others. The permittivities were far better than guessing, but also missed the bars that were set beforehand: the static one through a few crystals with soft modes, and the electronic one narrowly.", "cell": {"method": "Both lattices are from r²SCAN+rVV10 in VASP, and the electrode is strained to fit the film. This is the pair's smallest fit, whose faces needn't be those that would grow. The learned potential PET-MAD, with D3's dispersion, relaxed 32 placings and chose the endings and how the two lie. r²SCAN+rVV10 in our DFT code then relaxed the stack to 0.01 eV/Å, within any symmetry that it nearly had, and with the electrode's last 3 Å held where that potential left it. The DFT runs have no spin. It wasn't searched for unstable modes, and nothing tests whether the two would react.", "film": {"bulk_lattice_lengths_A": [7.744, 7.744, 5.614], "atoms": 112, "thickness_between_outer_atoms_A": 25.8, "plane_at_the_interface_before_relaxing": "1 Si"}, "electrode": {"bulk_lattice_lengths_A": [3.833, 3.833, 3.833], "atoms": 30, "thickness_between_outer_atoms_A": 8.0, "plane_at_the_interface_before_relaxing": "6 Ir", "strain_in_the_plane": "+3.6% and −4.8%"}, "shortest_distance_across": "2.14 Å, from the electrode's Ir to the film's N"}, "warnings": ["Some of these results are doubtful; see the notes after them."], "definitions": "The permittivity is along the film's normal. For a film of thickness t, 1/C per area is t/(ε ε₀) plus this one interface's inverse capacitance, and a capacitor's other interface adds its own. t counts from where the film would begin if all its atoms had the density of its middle, and each Å by which that plane is moved into the film adds 11.29/ε m²/F. A negative value only means that the film acts thinner than t. The added oxide thickness is the same quantity in Å of SiO₂. The electrode's imperfect screening is included. A small part of that, the Fermi level's rise within its bands, was worked out from its levels outside the program. Here t counts from 1.00 Å above the electrode's highest atom. Our DFT code's own output counts t from the input's dielectric_boundary, midway between the two sides, and lacks that small part, so it prints another value.", "with_relaxed_ions": {"method": "r²SCAN+rVV10, on 5×4 k-points with 0.15 eV of Gaussian smearing. A charged sheet over the film draws in 3×10¹² electrons per cm², and the values come from a straight line through the potential's change in the film. The ions relax in its field, at 0 K, with the film free along its normal and in shear but clamped in its plane. Constant forces cancel those that the first relaxation left.", "program": "Our DFT code (PAW, 500 eV)", "known_error": "The permittivity was a median of 4% from measurements at room temperature, on 39 crystals, but four of the five measured above 30 came out 18 to 110% too high. The inverse capacitance failed its check, and in trials on about 40 stacks a thicker film, a tighter relaxation or an electrode's finer k-mesh moved it by up to 0.8 m²/F, but for one that then fell into another structure.", "errors_from_the_lines_bend_and_any_leak_alone": {"permittivity": 0.02, "inverse_capacitance_m2_per_F": 0.05}, "static_permittivity": 7.84, "inverse_interface_capacitance_m2_per_F": -1.1, "added_oxide_thickness_A": -0.4}, "with_frozen_ions": {"method": "r²SCAN+rVV10, on 5×4 k-points with 0.15 eV of Gaussian smearing. A charged sheet over the film draws in 3×10¹² electrons per cm², and the values come from a straight line through the potential's change in the film. The ions are frozen.", "program": "Our DFT code (PAW, 500 eV)", "known_error": "The permittivity was 5% too high on average, against 36 measured crystals. This inverse capacitance wasn't compared with measurements. A k-mesh twice as fine moved it by up to 0.3 m²/F on ten electrodes. VASP repeated it within 0.5 on five of the six stacks that had a value in both codes.", "errors_from_the_lines_bend_and_any_leak_alone": {"permittivity": 0.01, "inverse_capacitance_m2_per_F": 0.1}, "electronic_permittivity": 4.07, "inverse_interface_capacitance_m2_per_F": -2.0, "added_oxide_thickness_A": -0.7}, "bulk_crystal": {"method": "The dielectric response of the film's bulk crystal in r²SCAN+rVV10, along the film's normal, at 0 K and in a fixed cell", "program": "our DFT code", "known_error": "Against measurements, the electronic value was 5% too high on average (41 crystals). The static one was a median of 5% off (43), but up to 60% too high where a mode is soft, and over three times too high in rutile.", "pressure_at_this_lattice_GPa": 0.0, "static_permittivity": 7.84, "electronic_permittivity": 4.07}, "structure": {"about": "As relaxed above. The first 112 atoms are the film's.", "cell_in_the_plane_A": [[5.614, 0.0], [0.0, 7.744]], "symbols": "Si Si N N N N N Si Si Si Si N N N N N N Si Si Si Si N N N N N Si Si Si Si N N N N N Si Si Si Si N N N N N N Si Si Si Si N N N N N Si Si Si Si N N N N N Si Si Si Si N N N N N N Si Si Si Si N N N N N Si Si Si Si N N N N N Si Si Si Si N N N N N N Si Si Si Si N N N N N Si Si Ir Ir Ir Ir Ir Ir Ir Ir Ir Ir Ir Ir Ir Ir Ir Ir Ir Ir Ir Ir Ir Ir Ir Ir Ir Ir Ir Ir Ir Ir", "positions_A": "5.54 4.67 41.20; 2.62 6.24 40.57; 1.56 4.97 41.06; 4.25 5.55 40.73; 2.17 7.74 40.94; 0.05 3.06 40.70; 2.91 2.48 40.36; 1.64 3.48 40.09; 4.42 2.60 39.59; 4.38 5.48 38.91; 2.62 0.89 39.62; 4.31 1.03 38.92; 2.86 6.21 38.76; 1.55 3.89 38.42; 4.42 3.86 38.40; 0.13 6.33 38.42; 1.43 1.15 38.31; 5.55 0.27 38.01; 1.57 5.52 37.89; 1.57 2.57 37.33; 4.40 3.55 36.72; 0.18 2.66 36.30; 2.97 2.65 36.32; 5.27 0.05 36.29; 1.51 5.62 36.17; 4.29 5.07 35.87; 5.57 6.22 35.61; 5.56 1.35 35.19; 2.76 5.25 35.03; 2.75 2.31 34.64; 1.47 1.17 34.36; 4.28 1.68 34.07; 2.45 3.89 34.00; 0.16 6.57 33.92; 2.97 6.52 33.87; 1.59 7.44 33.46; 4.40 6.44 32.89; 4.40 1.64 32.34; 2.76 4.11 32.31; 4.29 4.91 32.07; 2.98 2.47 31.78; 1.60 7.75 31.76; 4.41 7.75 31.76; 0.17 2.46 31.74; 1.48 4.91 31.46; 5.56 4.11 31.21; 1.59 1.64 31.18; 1.59 6.44 30.64; 4.40 7.44 30.06; 0.17 6.51 29.64; 2.98 6.54 29.63; 5.25 3.88 29.53; 1.48 1.70 29.45; 4.29 1.17 29.14; 5.56 2.31 28.88; 5.56 5.23 28.49; 2.76 1.36 28.33; 2.76 6.18 27.94; 1.48 5.04 27.67; 4.29 5.57 27.36; 2.44 7.75 27.29; 0.17 2.67 27.19; 2.98 2.64 27.17; 1.59 3.57 26.75; 4.40 2.57 26.18; 4.40 5.51 25.63; 2.76 0.23 25.60; 4.29 1.04 25.36; 2.98 6.34 25.08; 1.60 3.88 25.06; 4.40 3.88 25.06; 0.17 6.33 25.04; 1.48 1.04 24.75; 5.57 0.23 24.50; 1.60 5.51 24.48; 1.59 2.57 23.93; 4.39 3.57 23.36; 0.16 2.64 22.95; 2.96 2.69 22.91; 5.25 0.01 22.82; 1.49 5.57 22.75; 4.29 5.04 22.45; 5.57 6.18 22.17; 5.55 1.36 21.79; 2.77 5.24 21.62; 2.75 2.33 21.22; 1.47 1.18 20.95; 4.28 1.70 20.68; 2.46 3.92 20.56; 0.18 6.52 20.48; 3.00 6.52 20.47; 1.60 7.42 20.07; 4.41 6.46 19.46; 4.39 1.69 18.95; 2.74 4.16 18.85; 4.25 5.00 18.52; 2.95 2.49 18.43; 1.60 7.75 18.39; 4.44 0.05 18.36; 0.12 2.59 18.38; 1.49 4.93 17.90; 5.52 4.17 17.60; 1.52 1.68 17.97; 1.59 6.48 17.15; 4.52 7.41 16.68; 0.24 6.57 16.12; 2.93 6.92 16.11; 5.13 3.81 15.95; 1.47 1.72 16.27; 4.36 1.19 15.81; 0.08 2.31 15.42; 2.66 0.86 15.43; 1.75 6.36 6.00; 3.16 5.07 7.84; 1.74 6.36 9.80; 3.22 5.07 11.71; 3.07 6.35 13.96; 1.75 3.78 6.00; 3.16 2.49 7.84; 1.77 3.78 9.81; 3.19 2.52 11.75; 1.77 3.96 13.58; 1.75 1.20 6.00; 3.16 7.65 7.84; 1.75 1.21 9.82; 3.19 7.63 11.64; 1.75 1.12 13.39; 4.56 6.36 6.00; 0.35 5.07 7.84; 4.56 6.35 9.77; 0.33 5.09 11.72; 0.33 6.39 14.00; 4.56 3.78 6.00; 0.35 2.49 7.84; 4.57 3.77 9.77; 0.30 2.52 11.76; 4.61 4.13 13.86; 4.56 1.20 6.00; 0.35 7.65 7.84; 4.55 1.21 9.78; 0.27 7.62 11.67; 4.60 1.04 13.65"}, "notes_on_the_results": {"warnings": ["The electrode's bonds have changed by 0.19 Å rms since it was joined, so it may no longer have the named structure."]}, "run_times": ["structure search with the learned potential PET-MAD and D3 (142 atoms): 482 s on 16 vCPUs (AMD EPYC).", "r²SCAN+rVV10 relaxation of the stack in our DFT code (142 atoms): 650 s on 16 vCPUs (AMD EPYC).", "r²SCAN+rVV10 gating of the stack with frozen ions in our DFT code (142 atoms): 1,255 s on 16 vCPUs (Intel Xeon).", "r²SCAN+rVV10 gating of the stack with relaxed ions in our DFT code (142 atoms): 1,514 s on 32 vCPUs (AMD EPYC).", "r²SCAN+rVV10 dielectric response of the bulk crystal in our DFT code (28 atoms): 87 s on 16 vCPUs (AMD EPYC)."]}